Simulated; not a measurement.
{"formula": "Ti2AlC", "space_group": "P6_3/mmc", "property": "surface energy and work function", "of": {"face": "(1 0 -1 1)", "terminations": ["C, with Al at 0.22 Å beneath it as cut", "Al, with Ti at 0.43 Å beneath it as cut"]}, "method": {"name": "r²SCAN on a slab", "program": "dft", "known_error": "In our r²SCAN tests, work functions were 0.2 eV too low on average and up to 0.7 (37 faces of 16 crystals), and five elements' mean surface energies within 21% of measurement; compounds' are untested."}, "notes": ["The surface stress is rough: in our test on one face of a metal, it went from 0.8 to 1.9 N/m with the mesh and the thickness.", "The cut breaks 25.8 Ti–Ti (2.89 to 3.06 Å), 11.7 Ti–C (2.10 Å), 9.4 Al–Al (3.06 Å) and 9.4 Ti–Al (2.89 Å) bonds per nm², for the two new faces together.", "The slab's two sides differ, so its energy and stress are their means, and any pair of numbers is in the order of the terminations.", "The slab is bare and stoichiometric. A learned potential (PET-OMat) chose its cut and starting positions, from which r²SCAN relaxed it, with its middle held. A reconstruction may have been missed, and no other thickness was tried."], "values": {"mean_surface_energy_J_per_m2": 2.44, "work_function_eV": [4.53, 4.02], "mean_tensile_surface_stress_averaged_over_directions_N_per_m": 0.7, "outer_atoms_move_out_from_slab_middle_A": [{"C": -0.25}, {"Al": -0.34}]}, "structure": {"cell": {"a": 3.055, "c": 13.717}, "sites": [["Ti", "4f", "1/3", "2/3", 0.5834], ["Al", "2c", "1/3", "2/3", 0.25], ["C", "2a", 0, 0, 0]], "relaxed_in": "r²SCAN", "starting_structure": "a calculated one from the Materials Project", "slab": {"atoms": 32, "thickness_A": 10.4, "surface_cell": {"a": 3.06, "b": 14.05, "gamma": 83.8}}}, "ground_state": {"method": "r²SCAN", "program": "dft", "energy_above_hull_meV_per_atom": 0, "magnetic_order": "none"}, "notes_on_the_results": {"notes": ["Another cut of this face gives 2.35 J/m²."]}, "run_times": {"this_property": ["The learned potential PET-OMat, first guess at the structure, which DFT may not use (8 atoms): 10 s on 4 vCPUs (AMD EPYC).", "The learned potential PET-OMat, screening and relaxations of candidate slabs, 3 runs (at most 112 atoms): from 58 s (1 face) to 4.4 min (13 faces) on 16 vCPUs, summing to 6.7 min.", "r²SCAN relaxation in a fixed cell (8 atoms, 144 k-points, cell with vacuum, 4 steps): 31 s on 4 vCPUs (AMD EPYC).", "r²SCAN relaxation in a fixed cell, 3 runs (cell with vacuum): from 1.8 min (32 atoms, 36 k-points, 5 steps) to 7.7 min (64 atoms, 18 k-points, 6 steps) on 16 vCPUs (AMD EPYC), summing to 14 min.", "r²SCAN single point, 4 runs (8 atoms): from 10 s (324 k-points, cell with vacuum) to 2.4 min (1,800 k-points) on 4 vCPUs, summing to 4.5 min.", "r²SCAN single point, 4 runs: from 29 s (32 atoms, 72 k-points, cell with vacuum) to 2.9 min (64 atoms, 36 k-points, cell with vacuum) on 16 vCPUs (AMD EPYC), summing to 5.1 min.", "Together these used 7.1 vCPU-hours.", "These runs were for 4 cuts of its faces together."]}}